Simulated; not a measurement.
{"formula": "BaAg4Zn2", "space_group": "I4/mmm", "property": "plasma frequency and Fermi velocity", "method": {"name": "r²SCAN", "program": "The DFT code and BoltzTraP2 26.3.1", "known_error": "In our tests on 28 metals, its plasma frequencies missed the measured ones by 13% in the median and were mostly too high, most of all in the magnets Fe and FeSn, at 1.7 and 2.6 times the measured."}, "notes": ["BoltzTraP2 interpolated the bands from 943 irreducible k-points. The sums over the Fermi surface are at 300 K, without spin–orbit coupling. The plasma frequency is Drude's, unscreened. All electrons are taken to have one mean free path λ, which isn't calculated. Correlations that make electrons heavier are left out."], "values": {"plasma_frequency_eV": 4.44, "rms_fermi_velocity_1e5_m_per_s": 7.19, "resistivity_times_mean_free_path_1e-16_ohm_m2": 19.8, "lowest_plasma_frequency_eV": 4.31, "highest_plasma_frequency_eV": 4.69, "resistivity_times_mean_free_path_along_best_axis_1e-16_ohm_m2": 18.2, "resistivity_times_mean_free_path_along_worst_axis_1e-16_ohm_m2": 20.6}, "structure": {"cell": {"a": 7.21, "c": 5.464}, "sites": [["Ba", "2a", 0, 0, 0], ["Ag", "8h", 0.3061, 0.3061, 0], ["Zn", "4d", 0, 0.5, 0.25]], "relaxed_in": "r²SCAN", "starting_structure": "a calculated one from the Alexandria database"}, "ground_state": {"method": "r²SCAN", "program": "dft", "energy_above_hull_meV_per_atom": 86, "magnetic_order": "none"}, "notes_on_the_results": {"notes": ["The plasma frequency is 4.31 eV in the ab plane and 4.69 along c, with a root mean square of 4.44. On their own k-mesh, these sums have 0.30 states per eV and atom at the Fermi level.", "The resistivity times λ is 20.6 × 10⁻¹⁶ Ω m² in the ab plane and 18.2 along c, with a harmonic mean of 19.8."]}, "run_times": {"this_property": ["r²SCAN single point with band energies, 2 runs (7 atoms, 7×7×7 k-mesh): 17 s (bands at 150 k-points) and 18 s (bands at 60 k-points) on 4 vCPUs (AMD EPYC).", "r²SCAN single point with band energies, 5 runs (7 atoms, 7×7×7 k-mesh): from 8 s (bands at 351 k-points) to 26 s (bands at 320 k-points) on 16 vCPUs, summing to 78 s.", "BoltzTraP2, band interpolation and Boltzmann transport, 4 runs (7 atoms, 5 bands): from 17 s (60 irreducible k-points) to 27 s (943 irreducible k-points) on 4 vCPUs (Intel Xeon), summing to 85 s.", "Together these used 29 vCPU-minutes."]}}